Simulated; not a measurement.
{"formula": "CaWO4", "space_group": "I4_1/a", "property": "sound speeds, the Debye temperature, and rough estimates of the thermal conductivity", "method": {"name": "Christoffel's equation for sound, starting from the crystal as relaxed in r²SCAN", "program": "VASP 6.6.1", "run_in": "r²SCAN", "by_quantity": ["Debye temperature, longitudinal speed of sound, transverse speed of sound: r²SCAN, from the elastic constants"], "in_general": "The elastic constants, from strained cells in the ground state's own method, give the speeds and the Debye temperature. Cahill's model gives the conductivity of a glass, and Slack's formula a rough one for the crystal, with no scattering calculated and the anharmonicity guessed from Poisson's ratio. In our test on 51 measured crystals, with r²SCAN's elastic constants, Slack's was typically off by a factor of 2.6, either way. The ground state's own program gives the stresses. Our own scripts fit the elastic constants to them, and apply the published formulas."}, "values": {"longitudinal_sound_speed_of_a_polycrystal_in_km/s": 4.69, "shear_sound_speed_of_a_polycrystal_in_km/s": 2.49, "Debye_mean_of_the_sound_speeds_in_km/s": 2.76, "highest_sound_speed_in_any_direction_in_km/s": 5.27, "lowest_sound_speed_in_any_direction_in_km/s": 1.95, "acoustic_impedance_of_a_polycrystal_in_MRayl": 28.8, "Debye_temperature_from_the_elastic_constants_in_K": 349, "least_lattice_thermal_conductivity_at_300_K_by_Cahill's_model_in_W/(m_K)": 0.88, "lattice_thermal_conductivity_at_300_K_by_Slack's_formula_in_W/(m_K)": 2.9}, "structure": {"origin_choice": 2, "cell": {"a": 5.24, "c": 11.345}, "sites": [["Ca", "4a", 0, 0.25, 0.125], ["W", "4b", 0, 0.25, 0.625], ["O", "16f", 0.1549, 0.009, 0.711]], "relaxed_in": "r²SCAN", "starting_structure": "a measured one from the Crystallography Open Database"}, "notes_on_the_results": {"notes": ["Sound, from the elastic constants by VASP's r²SCAN: in a polycrystal 4.69 km/s lengthwise and 2.49 in shear, from a bulk modulus of 84.5 GPa, a shear modulus of 38.0 GPa and a density of 6.14 g/cm³. Its acoustic impedance is 28.8 MRayl.", "The three waves' speeds in km/s are 5.03, 2.51 and 2.34 along a; 4.68, 2.34 and 2.34 along c. Over all directions they range from 1.95 to 5.27.", "Debye temperature: 349 K, from a mean speed of 2.76 km/s, which is over the single crystal's directions and weights the slowest waves most.", "Cahill's model gives 0.88 W/(m K) at 300 K for the conductivity that its lattice would have as a glass, which is roughly the least that it could have.", "Slack's formula gives 2.9 W/(m K) at 300 K, for 12 atoms in the primitive cell and a Grüneisen parameter of 1.80, which is only guessed from Poisson's ratio, 0.30. No scattering of phonons was calculated."]}, "run_times": {"this_calculation": ["The learned potential PET-OMat, finite-difference Hessian to precondition DFT's relaxation, 5 runs (12 atoms): 10 to 16 s each on 4 vCPUs (AMD EPYC), summing to 71 s.", "VASP, r²SCAN relaxation in a fixed cell for the elastic constants, 5 runs (12 atoms, 128 k-points): from 3.1 min (3 steps) to 9.9 min (5 steps) on 16 vCPUs, summing to 35 min.", "Together these used 9.5 vCPU-hours."]}}